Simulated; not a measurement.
{"formula": "CaSnO3", "space_group": "R-3", "property": "electronic permittivity and Born charges", "method": {"name": "HSE06 perturbation theory, with the ions held, on the structure from r²SCAN", "program": "dft", "known_error": "In our tests of HSE06 on 19 crystals without moments, the electronic permittivity was typically 2% from the measured one, and at worst 35% too low."}, "notes": ["The indices and the reflectance, at normal incidence, hold well below the gap and above the vibrations, and the polarisability is by Clausius and Mossotti's relation. A single permittivity is a mean over directions, and the single index and the reflectance follow from the mean electronic permittivity. The principal indices are listed lowest first, and the birefringence is their spread.", "Tensors have x along a and y in the plane of a and b, and a Born tensor is that of the atom at its site's listed position, with a row for each direction of the field.", "The structure's stability wasn't tested in HSE06.", "The values leave out spin–orbit coupling.", "The remaining notes are on the crystal's structure and ground state.", "A real form can lie above another if it is made at high pressure or temperature. DFT can also misrank two forms, as r²SCAN puts rutile above anatase, and hcp Co above bcc.", "The gap in r²SCAN is typically 20 to 30% too narrow, by our tests."], "structure": {"cell": {"a": 5.502, "c": 15.302}, "sites": [["Ca", "6c", 0, 0, 0.1376], ["Sn", "6c", 0, 0, 0.3456], ["O", "18f", 0.0196, 0.3885, 0.924]], "relaxed_in": "r²SCAN", "starting_structure": "a measured one from the Crystallography Open Database"}, "values": {"electronic_permittivity": 3.43, "refractive_index": 1.85, "principal_refractive_indices": [1.796, 1.878, 1.878], "birefringence": 0.082, "reflectance_below_the_gap": 0.089, "electronic_polarisability_Å3_per_formula_unit": 7.14, "electronic_permittivity_tensor": [[3.53, 0, 0], [0, 3.53, 0], [0, 0, 3.23]], "born_charges_e": [{"site": "Ca", "mean": 2.47, "tensor": [[2.39, 0.05, 0], [-0.05, 2.39, 0], [0, 0, 2.63]]}, {"site": "Sn", "mean": 3.85, "tensor": [[4.17, -0.02, 0], [0.02, 4.17, 0], [0, 0, 3.21]]}, {"site": "O", "mean": -2.11, "tensor": [[-2.29, -0.29, 0.26], [-0.27, -2.08, -0.2], [0.34, -0.26, -1.95]]}]}, "ground_state": {"method": "r²SCAN", "program": "dft", "energy_above_hull_meV_per_atom": 13, "magnetic_order": "none"}, "notes_on_the_results": {"notes": ["The remaining notes are on the crystal's structure and ground state.", "The crystal lies 13 meV per atom above another structure of this formula, a measured one (COD 9015404) in space group Pnma."]}, "run_times": {"this_property": ["HSE06 single point (10 atoms, 25 k-points): 17 s on 16 vCPUs (AMD EPYC).", "HSE06 DFPT permittivity and Born charges with their ground state, 2 runs (10 atoms): 3.2 min (25 k-points) and 6.7 min (81 k-points) on 16 vCPUs.", "Together these used 2.7 vCPU-hours."]}}